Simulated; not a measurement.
{"material": "Al₃Sc(111) on SiC(11−20) (4H structure)", "family": "metal films on covalent crystals", "design": {"metal": "Al3Sc(111)", "substrate": "4H-SiC(11-20)"}, "interface": "Al₃Sc(111) on SiC(11−20) (4H structure)", "metal_structure": "L1₂", "model": "A clean film on a clean face, at 0 K. It is strained to a common cell with at least six of its atoms to a layer, and never to a smaller one or a multiple of that, even where the two lattices match, so it usually meets the face at many different sites. The work of adhesion is the work to part them, or twice the metal's surface energy if that is less. The contact angle follows from it by the Young–Dupré equation.", "method": "r²SCAN+rVV10 with PAW at 450 eV, in the DFT code. The learned potential PET-MAD searched for the face's reconstruction and the film's placing, and DFT relaxed the lowest that it found, with the ceramic's lower half held and the film's outer layers rigid. There is no dipole correction. Each material's crystal and surface energy, and an insulator's band edges, were calculated once beforehand, and aren't among this design's timed runs.", "check_against_measurements": {"summary": "This method failed its check. The work of adhesion was compared with published wetting, mostly read at second hand. Nearly all is of liquid drops, whose works were divided by 0.78, the median ratio of the liquids' measured tensions to the calculated surface energies. On 27 pairs, changes were 0.65 J/m² off, where 0.45 was allowed and predicting none gives 0.61, and the values were 0.7 J/m² too high on average, perhaps because the measured faces were oxidised. Changes of metal on one crystal were 0.44 off, against 0.70, and changes of crystal 0.92, against 0.36. The angle was not scored, and the height and the barrier are unchecked. Only six of the listed crystals were compared, and no film of Sb, Bi or a compound.", "properties": {}}, "known_limit": "The work to part is the strained film's, while the metal's surface energy is the unstrained one. The contact angle, the cap on the work of adhesion and any interface energy therefore mix the two, and may be biased where the strain changes the film's area by over 5%, as it does in this cell. The size of that bias wasn't calculated.", "warnings": ["The film is perfectly ordered, and none of its elements is let gather at a face. Its contact angle is only formal.", "To fit the cell, the film is strained by over 7% in one direction, far more than a thick film would hold. The work to part is that strained film's, while the metal's surface energy, which sets the contact angle and caps the work of adhesion, is the unstrained one."], "work_of_adhesion_J_per_m2": 2.75, "work_to_part_J_per_m2": 2.75, "work_to_part_before_sides_relax_J_per_m2": 3.63, "work_to_part_by_PET_MAD_J_per_m2": 2.42, "contact_angle_degrees": 34, "metal_surface_energy_J_per_m2": 1.5, "ceramic_surface_energy_mean_of_both_faces_J_per_m2": 3.26, "first_layer_above_highest_ceramic_atom_angstrom": 1.98, "first_layer_to_nearest_ceramic_atom": {"Al–Si": {"least_angstrom": 2.59, "mean_angstrom": 2.7}, "Al–C": {"least_angstrom": 2.03, "mean_angstrom": 2.48}, "Sc–Si": {"least_angstrom": 2.64, "mean_angstrom": 2.64}, "Sc–C": {"least_angstrom": 2.56, "mean_angstrom": 2.56}}, "in_the_top_angstrom_of_a_cell_of_the_bare_face": "4 C and 4 Si", "area_angstrom2": 53.6, "film_principal_strains": [0.0074, -0.0769], "angle_as_laid_between_film_shortest_in_plane_bond_and_face_shortest_repeat_degrees": 0.0, "k_mesh": [5, 3, 1], "electron_barrier_with_HSE06_edges_eV": 1.34, "ceramic_HSE06_gap_on_its_mesh_eV": 3.14, "barrier_range_over_the_middle_atoms_eV": 0.2, "barrier_definition": "The bulk's HSE06 conduction edge, lined up on the electrostatic potential at the slab's middle atoms, less the slab's r²SCAN+rVV10 Fermi level. The range is the span of those atoms' line-ups. That span is between single sites of a thin, relaxed slab, and isn't the mean's error. In 173 test designs the innermost atoms alone moved the mean by at most about 0.25 eV.", "bulk_HSE06_and_r2SCAN_edges_seconds_on_16_CPUs": 20, "crystals": ["SiC is indexed in P63mc, with a = 3.075 Å, c = 10.067 Å, as DFT relaxed it. It started from the Materials Project's entry mp-11714, which PET-MAD relaxed first.", "Al₃Sc is indexed in Pm-3m, with a = 4.079 Å, as DFT relaxed it. It started from the Materials Project's entry mp-2121, which PET-MAD relaxed first."], "structure_relaxed_by_PET_MAD": {"cell_angstrom": [[5.326, 0.0, 0.0], [0.0, 10.067, 0.0], [0.0, 0.0, 28.109]], "elements": ["Si", "Si", "Si", "Si", "C", "C", "C", "C", "Si", "Si", "Si", "Si", "C", "C", "C", "C", "Si", "Si", "Si", "Si", "C", "C", "C", "C", "Si", "Si", "Si", "C", "C", "C", "Si", "C", "Si", "Si", "Si", "Si", "C", "C", "C", "C", "Si", "Si", "C", "C", "Si", "Si", "C", "C", "Al", "Al", "Al", "Al", "Al", "Al", "Sc", "Sc", "Al", "Al", "Al", "Al", "Al", "Al", "Sc", "Sc", "Al", "Al", "Al", "Al", "Al", "Al", "Sc", "Sc", "Al", "Al", "Al", "Al", "Al", "Al", "Sc", "Sc"], "positions_angstrom": [[2.496, 9.962, 5.727], [2.832, 4.929, 5.728], [4.251, 7.463, 5.771], [1.077, 2.43, 5.772], [2.67, 8.221, 5.5], [2.658, 3.188, 5.5], [4.407, 5.729, 5.589], [0.92, 0.696, 5.589], [5.321, 0.018, 7.027], [0.006, 5.052, 7.027], [1.783, 7.565, 6.996], [3.544, 2.532, 6.996], [0.022, 8.208, 7.049], [5.305, 3.175, 7.049], [1.762, 5.681, 7.034], [3.565, 0.648, 7.034], [2.663, -0.0, 8.603], [2.663, 5.033, 8.603], [4.438, 7.549, 8.603], [0.888, 2.516, 8.603], [2.663, 8.18, 8.603], [2.663, 3.146, 8.603], [4.438, 5.656, 8.603], [0.888, 0.623, 8.603], [0.006, 0.004, 10.143], [-0.005, 5.038, 10.143], [1.774, 7.543, 10.126], [0.001, 8.181, 10.161], [-0.0, 3.148, 10.161], [1.768, 5.656, 10.123], [3.553, 2.51, 10.127], [3.558, 0.622, 10.123], [2.675, -0.006, 11.664], [2.653, 5.028, 11.662], [4.444, 7.555, 11.72], [0.885, 2.521, 11.72], [2.67, 8.185, 11.671], [2.658, 3.152, 11.671], [4.41, 5.669, 11.69], [0.918, 0.636, 11.69], [5.34, 10.067, 13.195], [-0.012, 5.032, 13.195], [-0.017, 8.207, 13.297], [5.348, 3.173, 13.297], [1.728, 7.491, 13.119], [3.601, 2.459, 13.12], [1.73, 5.653, 13.122], [3.596, 0.62, 13.124], [6.79, 3.141, 14.889], [3.875, 8.17, 14.892], [8.204, 0.703, 15.031], [5.098, 5.934, 15.649], [5.57, 0.903, 15.645], [7.786, 5.735, 15.019], [4.132, 3.375, 15.595], [6.533, 8.409, 15.595], [4.023, 4.907, 17.928], [6.665, -0.123, 17.923], [5.356, 2.411, 17.927], [8.013, 7.418, 17.84], [8.003, 2.387, 17.85], [5.334, 7.444, 17.934], [6.69, 4.906, 17.736], [3.996, -0.129, 17.739], [4.013, 1.538, 20.254], [6.676, 6.571, 20.254], [8.008, 4.055, 20.254], [5.345, 9.088, 20.254], [5.345, 4.055, 20.254], [8.008, 9.088, 20.254], [6.676, 1.538, 20.254], [4.013, 6.571, 20.254], [6.676, 3.216, 22.609], [4.013, 8.249, 22.609], [8.008, 0.699, 22.609], [5.345, 5.732, 22.609], [5.345, 0.699, 22.609], [8.008, 5.732, 22.609], [4.013, 3.216, 22.609], [6.676, 8.249, 22.609]]}, "structure_relaxed_by_DFT": {"cell_angstrom": [[5.326, 0.0, 0.0], [0.0, 10.067, 0.0], [0.0, 0.0, 28.109]], "elements": ["Si", "Si", "Si", "Si", "C", "C", "C", "C", "Si", "Si", "Si", "Si", "C", "C", "C", "C", "Si", "Si", "Si", "Si", "C", "C", "C", "C", "Si", "Si", "Si", "C", "C", "C", "Si", "C", "Si", "Si", "Si", "Si", "C", "C", "C", "C", "Si", "Si", "C", "C", "Si", "Si", "C", "C", "Al", "Al", "Al", "Al", "Al", "Al", "Sc", "Sc", "Al", "Al", "Al", "Al", "Al", "Al", "Sc", "Sc", "Al", "Al", "Al", "Al", "Al", "Al", "Sc", "Sc", "Al", "Al", "Al", "Al", "Al", "Al", "Sc", "Sc"], "positions_angstrom": [[2.496, 9.962, 5.727], [2.832, 4.929, 5.728], [4.251, 7.463, 5.771], [1.077, 2.43, 5.772], [2.67, 8.221, 5.5], [2.658, 3.188, 5.5], [4.407, 5.729, 5.589], [0.92, 0.696, 5.589], [5.321, 0.018, 7.027], [0.006, 5.052, 7.027], [1.783, 7.565, 6.996], [3.544, 2.532, 6.996], [0.022, 8.208, 7.049], [5.305, 3.175, 7.049], [1.762, 5.681, 7.034], [3.565, 0.648, 7.034], [2.663, -0.0, 8.603], [2.663, 5.033, 8.603], [4.438, 7.549, 8.603], [0.888, 2.516, 8.603], [2.663, 8.18, 8.603], [2.663, 3.146, 8.603], [4.438, 5.656, 8.603], [0.888, 0.623, 8.603], [0.008, 0.003, 10.146], [-0.006, 5.037, 10.146], [1.776, 7.547, 10.123], [0.004, 8.181, 10.157], [-0.002, 3.147, 10.157], [1.766, 5.659, 10.115], [3.551, 2.514, 10.123], [3.561, 0.626, 10.114], [2.676, -0.002, 11.657], [2.653, 5.031, 11.657], [4.442, 7.548, 11.72], [0.888, 2.515, 11.719], [2.671, 8.19, 11.649], [2.659, 3.157, 11.649], [4.413, 5.665, 11.686], [0.917, 0.631, 11.684], [5.332, 10.058, 13.203], [-0.0, 5.024, 13.204], [-0.024, 8.198, 13.286], [5.356, 3.164, 13.286], [1.747, 7.511, 13.118], [3.585, 2.478, 13.117], [1.731, 5.672, 13.103], [3.6, 0.638, 13.102], [6.833, 3.12, 14.894], [3.831, 8.152, 14.893], [8.231, 0.654, 15.01], [5.065, 5.934, 15.613], [5.603, 0.902, 15.61], [7.762, 5.687, 15.008], [4.167, 3.358, 15.54], [6.498, 8.392, 15.54], [4.024, 4.895, 17.887], [6.655, -0.137, 17.884], [5.342, 2.407, 17.904], [7.998, 7.422, 17.778], [8.008, 2.389, 17.784], [5.337, 7.44, 17.907], [6.69, 4.89, 17.627], [3.989, -0.144, 17.63], [4.008, 1.557, 20.198], [6.67, 6.59, 20.198], [8.002, 4.073, 20.198], [5.339, 9.106, 20.198], [5.339, 4.073, 20.198], [8.002, 9.106, 20.198], [6.67, 1.557, 20.198], [4.008, 6.59, 20.198], [6.67, 3.234, 22.554], [4.008, 8.268, 22.554], [8.002, 0.718, 22.554], [5.339, 5.751, 22.554], [5.339, 0.718, 22.554], [8.002, 5.751, 22.554], [4.008, 3.234, 22.554], [6.67, 8.268, 22.554]]}, "run_times": ["search of a film's placings with PET-MAD (80 atoms): 47 s on 16 vCPUs (Intel Xeon).", "r²SCAN+rVV10 relaxation of a slab, 5 runs (32 to 80 atoms): 85 to 164 s each on 16 vCPUs (AMD EPYC, Intel Xeon).", "r²SCAN+rVV10 levels of a slab (80 atoms): 22 s on 16 vCPUs (AMD EPYC)."]}